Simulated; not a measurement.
{"formula": "Sr3Ga5", "space_group": "Cmcm", "property": "optical response and colour of a metal", "method": {"name": "r²SCAN", "program": "dft", "known_error": "In our tests on 21 metals, its reflectance near 633 nm missed the measured one by 4 percentage points in the median, but by 19 to 28 in copper, TiN and AuAl₂, and in an earlier test by 38 in VN."}, "notes": ["The spectrum is that of independent particles, without local fields or spin–orbit coupling. The free electrons' damping isn't calculated, but taken as 0.1 eV. The transitions between bands are smeared by 0.1 eV, and their lifetimes, which would smooth peaks and dips, are left out.", "A reflectance is a flat surface's at normal incidence, and the colour is that of its mirror reflection in daylight. They and ε are means over polarisations. The film is free-standing and has that mean ε, and the sunlight is AM1.5G. The sphere is far smaller than the wavelength, and a value for a range is a mean over photon energy.", "The lowest plasmon is taken as the first energy at which ε₁ rises through zero with an ε₂ under 2, or under 5 if that zero is sharp. The strongest peak of energy loss can lie far higher. Over 8 eV ε₁ often grazes zero, so the plasmon can be many eV wide, and another zero could have counted. Its energy hasn't been tested against measurement."], "structure": {"cell": {"a": 4.62, "b": 11.211, "c": 15.568}, "sites": [["Sr", "4c", 0, 0.1249, 0.25], ["Sr", "8f", 0, 0.4101, 0.1078], ["Ga", "4c", 0, 0.8268, 0.25], ["Ga", "8f", 0, 0.121, 0.0323], ["Ga", "8f", 0, 0.2916, 0.5974]], "relaxed_in": "r²SCAN", "starting_structure": "a guess, made by putting other elements into another crystal's structure, and relaxing or resizing it with learned potentials"}, "values": {"unscreened_plasma_energy_of_free_electrons_eV": 2.64, "least_unscreened_plasma_energy_over_polarisations_eV": 1.94, "polarisation_of_plasmon_and_onset": "along a", "lowest_plasmon_eV": 11.99, "interband_onset_eV": null, "reflectance_percent": {"450 nm": 62, "550 nm": 54, "633 nm": 54, "650 nm": 53}, "permittivity_at_633_nm": {"ε1": 6.5, "ε2": 26}, "interband_ε2": {"0.5 eV": 29, "0.75 eV": 22, "1 eV": 19, "1.25 eV": 22, "1.5 eV": 23, "2 eV": 25, "3 eV": 15, "5 eV": 4.2}, "colour_CIELAB": {"L*": 79, "a*": 0, "b*": -6, "C*": 6}, "sunlight_absorbed_by_an_opaque_piece_percent": 46, "daylight_through_a_10_nm_film_percent": 17, "width_of_hyperbolic_range_eV": 0.0, "absorption_of_a_small_sphere_in_water_um2_per_um3": {"400 to 700 nm": 11, "700 to 1350 nm": 4.3}, "mean_interband_ε2_from_800_to_2500_nm": 22}, "ground_state": {"method": "r²SCAN", "program": "dft", "energy_above_hull_meV_per_atom": 33, "magnetic_order": "none"}, "notes_on_the_results": {"notes": ["The free electrons' plasma energy is 2.64 eV (3.5 along a, 1.9 along b and 2.3 along c). The plasmon is given for light polarised along a, where the crystal conducts best. That polarisation's ε₁ first rises through zero at 0.89 eV, but with an ε₂ of 21 that is too damped to count as a plasmon. The lowest zero that is sharp, or has little loss, is the plasmon at 11.99 eV.", "Up to 8 eV, the mean ε₂ of the transitions between bands has a local peak of 27 at 2.4 eV. For light polarised along a, the ε₂ of the transitions between bands is already over 1 at 0.3 eV, the lowest energy that is looked at, so no onset is given. A clear window, in which it stays under 1 just above the plasmon, is looked for only where the plasmon lies under 5 eV.", "At 633 nm, by axis, ε is 8.0 + 19i along a, 4.7 + 31i along b and 6.8 + 27i along c. Depending on the polarisation, it reflects 48% along a, 59% along b and 55% along c, a contrast of 10 points by the unrounded values.", "The absorption of a small sphere of it in water has no strong, clear peak between 0.5 and 5 eV, but rises to 127 μm² per μm³ by 5 eV. The sphere's plasmon needs ε₁ near −3.5 and a small ε₂.", "From 0.3 eV, the lowest energy that is looked at, to 0.88 eV, ε₁ is negative for one polarisation and positive for another, and that is the widest of several such stretches. But to count as hyperbolic it has to be larger in size than ε₂ in both, and no such range is 0.05 eV wide. Within that stretch it comes nearest at 0.47 eV, where ε is −20 + 43i along a, 8.1 + 34i along b and 13 + 28i along c."]}, "run_times": {"this_property": ["r²SCAN single point with independent-particle optics (16 atoms, 160 k-points, 40-point k-mesh for the optics, 238 bands, k·p interpolation between the k-points): 62 s on 16 vCPUs (AMD EPYC)."]}}